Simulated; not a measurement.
{"formula": "SiC", "crystal": "3C-SiC", "space_group": "F-43m", "property": "how much a point defect lowers the lattice thermal conductivity", "of": {"defect": "Sn on C's site", "site": "4c (0.25, 0.25, 0.25)", "charge": 2, "unpaired_electrons": 2, "guest's_distance_from_that_site_in_r²SCAN_Å": 0.04, "masses_amu": {"Sn": 118.7, "C": 12.0}, "1e20_per_cm3_as_percent_of_the_atoms": 0.1}, "series": ["Defects on C's site in 3C-SiC, at a charge of +2, as scatterers of heat", "Sn on C's site in 3C-SiC, at each charge, as a scatterer of heat", "Sn on C's site in different crystals, at a charge of +2, as a scatterer of heat"], "method": {"programs": "VASP 6.6.1 for the forces, phono3py 4.13 for three-phonon scattering and the Boltzmann equation, FourPhonon 1.3 for four-phonon scattering, and our own scripts for the sum over the three lowest branches, isotope scattering (by Tamura's formula), relaxations, force constants and T-matrix", "steps": ["The defect's spin and starting structure were taken from a separate search of ours in VASP, among several structures. By that search's energies in r²SCAN, set against HSE06's band edges, this is its stable charge for Fermi levels from 0.32 to 0.68 eV above the valence-band top, in a gap of 2.23 eV.", "It was relaxed in r²SCAN in supercells of 64 and 216 sites, and from r²SCAN's structure in HSE06 and in PBEsol in 64, each at that method's own lattice constants, in a uniform background charge, with its spin held. Since one k-point can distort a defect in the small supercell, r²SCAN relaxed it there with 4 symmetric ones, and the force that one alone then leaves was taken out of the other two methods' relaxations. Its distances and stretching constants are given for the large supercell in r²SCAN, and for the small one in the other two. ", "In each of those, force constants were calculated for the guest and its first neighbours, and for any far-moved or spin-bearing atoms and their neighbours, by moves of ±0.02 Å, with symmetry used for equivalent atoms. HSE06 and PBEsol take the change from the small supercell to the large one from r²SCAN. Further out, to about 8 Å, the change in the force constants comes from the defect's strain and the pure crystal's third-order constants.", "Each phonon's rate of scattering is the T-matrix's, which holds to all orders for one defect in an endless crystal (after Mingo and others, 2010). It's averaged over the defect's orientations, multiplied by the concentration, and added to the phonon's other rates. A rate that is given for a frequency is a weighted mean over the phonons within about 12% of it, each scaled to it as the fourth power (or within about 20% and as the square, for the pure crystal's). So near a sharp resonance it can be far from the rate at that very frequency. Mass and bonds interfere, so their separate parts don't add up to the whole. A resonance here is a frequency at which one scattering channel's phase shift rises through an odd multiple of π/2, where that channel scatters as strongly as it can. It may be sharp or very broad, and is counted only if the shift goes on by at least 0.1π before it falls back. The shifts are found with the crystal's spectrum smoothed over about 0.2% of its highest frequency, so a resonance that needs a sharper feature of that spectrum, such as a flat band's edge, isn't counted. In 200 tests on coarser grids of frequencies and wavevectors, 96% gave the same result within 3%. In the others the lowest resonance moved by up to 60%, or was found on only one grid.", "The pure crystal was relaxed in each method, at 0 K and with no thermal expansion. HSE06's was relaxed in r²SCAN with the hybrid's change in the forces and stress added, as found in a supercell of 64 atoms.", "Its harmonic force constants come from moving each atom by ±0.02 Å, in r²SCAN in a supercell of 216 atoms. HSE06's and PBEsol's are those, plus the method's own difference from r²SCAN in 64 atoms. Each supercell has one k-point, away from Γ, and a cutoff of 420 eV. The dipoles' long-range part has VASP's Born charges in PBEsol, and the electronic permittivity in r²SCAN from our DFT code. It's multiplied by 1.02 in HSE06 and 0.92 in PBEsol, as fitted to their distant force constants.", "Its third- and fourth-order constants were fitted to the forces in small, randomly shaken supercells, in r²SCAN and in PBEsol. HSE06 has no fit of its own. It takes r²SCAN's, with the third order multiplied by 1.02, the ratio of the two methods' cubic forces in one shaken supercell.", "The conductivity is the lattice's alone, with three-phonon, four-phonon and natural isotope scattering, and is a mean over directions unless one is named. Relaxation times were summed over a mesh of 29,791 wavevectors, except in the three lowest branches, which our own script summed over 6,000 distinct ones that crowd towards Γ. There the three- and four-phonon rates are interpolated, with the three-phonon ones near Γ calculated on meshes two and four times as fine. For longer waves than were calculated, both are taken to fall as the square of the frequency. What the full solution of the Boltzmann equation adds to the relaxation times' result was taken from a mesh of 9,261 wavevectors, and the tunnelling between branches was added."], "known_error": "This method missed our pass mark against measurements at 300 K. For 11 impurities that give few free carriers, r²SCAN's added thermal resistivity is typically off by a factor of 1.6, either way, where the mark was 1.5. The worst three are off by 2.5 to 3, and the conductivity itself typically by 22%. Of 21 pairs of their samples that differ clearly, 15 are in the right order. A twelfth impurity gave no result. It's much worse for dopants that give free carriers. For five in Si, 3C-SiC and GaN, the measured added resistivity is typically four times r²SCAN's, and can be far more, probably because the carriers' own scattering is left out. So these values aren't those of a crystal with that many free carriers. The change in the force constants is cut off beyond the nearest atoms, in every method alike. Against r²SCAN's own forces for a frozen sound wave, on ten dopants, that put the bonds' part of the scattering off by about 10% in the middle of the acoustic band, and by a typical factor of 1.5 (2.7 at worst) at the lowest frequencies tested, either way. Against published calculations of 12 defects, r²SCAN's added resistivity is within 40% for nine. For three shallow dopants it's about two to four times smaller than theirs, which we haven't explained."}, "results": {"r²SCAN": {"mean_conductivity_at_300_K_without_free_carriers_W_per_m_K": {"pure": 477, "1e17 per cm³": 472, "1e18 per cm³": 438, "1e19 per cm³": 314, "1e20 per cm³": 130, "1e21 per cm³": 32.9}, "defects_per_cm3_that_lower_it_by": {"a tenth": 1.3e+18, "half": 2.5e+19}, "with_1e20_defects_per_cm3": {"fall_at_300_K_percent": 73, "added_thermal_resistivity_at_300_K_m_K_per_kW": 5.6, "conductivity_at_300_K_with_part_of_the_scattering_W_per_m_K": {"the change of mass alone": 172, "the change of the bonds alone": 188}, "other_conductivities_W_per_m_K": {"at 200 K": {"pure": 921, "with_defects": 163}, "at 400 K": {"pure": 317, "with_defects": 110}, "at 600 K": {"pure": 190, "with_defects": 85.9}, "with boundaries that limit free paths to 20 nm, at 300 K": {"pure": 37.9, "with_defects": 26.0}, "with boundaries that limit free paths to 100 nm, at 300 K": {"pure": 115, "with_defects": 49.8}, "with boundaries that limit free paths to 1000 nm, at 300 K": {"pure": 282, "with_defects": 72.6}}, "below_which_half_of_the_heat_is_carried_by_relaxation_times_at_300_K": {"frequency_THz": {"pure": 5.7}, "free_path_nm": {"pure": 470}}, "mean_scattering_rates_of_phonons_at_300_K_per_ns": {"2 THz": {"by_the_defects": 3.0, "by_their_mass_alone": 1.2, "by_their_bonds_alone": 0.61, "in_the_pure_crystal": 1.9}, "3 THz": {"by_the_defects": 240, "by_their_mass_alone": 10, "by_their_bonds_alone": 3.6, "in_the_pure_crystal": 9.2}, "4 THz": {"by_the_defects": 330, "by_their_mass_alone": 80, "by_their_bonds_alone": 16, "in_the_pure_crystal": 8.1}, "6 THz": {"by_the_defects": 160, "by_their_mass_alone": 300, "by_their_bonds_alone": 220, "in_the_pure_crystal": 25}, "8 THz": {"by_the_defects": 220, "by_their_mass_alone": 83, "by_their_bonds_alone": 260, "in_the_pure_crystal": 28}, "12 THz": {"by_the_defects": 150, "by_their_mass_alone": 73, "by_their_bonds_alone": 130, "in_the_pure_crystal": 100}}}, "lowest_resonance": {"frequency_THz": 3.3}, "the_guest's_neighbours": [{"to": "1 Si", "distance_Å": 2.29, "stretching_constant_eV_per_Å2": 18.1}, {"to": "3 Si", "distance_Å": 2.35, "stretching_constant_eV_per_Å2": 11.6}], "C's_neighbours_in_the_pure_crystal": [{"to": "4 Si", "distance_Å": 1.89, "stretching_constant_eV_per_Å2": 10.0}], "principal_stiffnesses_against_moving_that_atom_alone_eV_per_Å2": {"Sn": [17.1, 17.1, 26.1], "C in the pure crystal": [25.4, 25.4, 25.4]}}, "HSE06": {"no_result": "By the symmetry of its structure in HSE06, some of the guest's principal stiffnesses should be equal, but they came out 48% apart. So the force constants that HSE06 takes from r²SCAN don't fit that structure, and no values are given."}, "PBEsol": {"no_result": "By the symmetry of its structure in PBEsol, some of the guest's principal stiffnesses should be equal, but they came out 40% apart. So the force constants that PBEsol takes from r²SCAN don't fit that structure, and no values are given."}}, "agreement": "Fewer than two methods gave a result, so there's nothing to compare.", "structure": {"host": {"cell_in_Å": {"r²SCAN": {"a": 4.354}, "HSE06": {"a": 4.344}, "PBEsol": {"a": 4.358}}, "sites_in_r²SCAN": [["Si", "4a", 0.0, 0.0, 0.0], ["C", "4c", 0.25, 0.25, 0.25]], "starting_structure": "a measured one from the Crystallography Open Database"}, "the_guest's_place_in_r²SCAN_as_fractions_of_the_cell": [0.256, 0.256, 0.244], "nearby_atoms_in_r²SCAN_in_Å_from_the_guest_with_x_along_a_and_y_in_the_plane_of_a_and_b": [["Sn", 0.0, 0.0, 0.0], ["Si", 1.32, 1.32, -1.32], ["Si", -1.39, -1.39, -1.3], ["Si", 1.3, -1.39, 1.39], ["Si", -1.39, 1.3, 1.39], ["C", -2.25, -0.02, -2.2], ["C", 2.2, -0.02, 2.25], ["C", 2.2, -2.25, 0.02], ["C", -0.02, -2.25, -2.2], ["C", -2.25, 2.2, 0.02], ["C", -0.02, 2.2, 2.25], ["C", 2.24, 2.24, 0.02], ["C", -0.02, 2.24, -2.24], ["C", 2.24, -0.02, -2.24], ["C", -2.28, -2.28, 0.04], ["C", -0.04, -2.28, 2.28], ["C", -2.28, -0.04, 2.28]]}, "notes": {"on all the methods": ["These values are for this defect alone, spread at random, with no clusters or precipitates. The higher concentrations may be far more than the crystal can dissolve.", "A charged defect comes with free carriers or with other defects that balance its charge, and their own scattering is left out, as is any heat that carriers conduct. For a shallow dopant, the free carriers can scatter more than the dopant does.", "The charge's pull on the ions is included only within the supercell. In 16 tests in r²SCAN, carrying it on to 11 Å by Coulomb's law typically raised the added resistivity by about 10% (from −4 to +21%), so it's probably a little low here, unless other charges screen that pull. The rates at the lowest frequencies typically rose by half, and at most nearly threefold, while some others fell. In 56 more tests it moved the lowest resonance by over 10% in about a tenth, and at most by a factor of two.", "Scattering by the defect's spin, or by its hopping between equivalent distortions, is left out.", "Spin–orbit coupling is left out.", "In r²SCAN, the added resistivity at 1e20 per cm³ changes by 8.3% without the finest mesh of wavevectors, by relaxation times.", "The pure crystal's own force constants and scattering rates were calculated once beforehand, in 93 core-hours, which the runs below leave out.", "VASP prints its BRMIX warning once in a charged cell's first, rough run, since that starts from neutral atoms' density. That one is harmless."]}, "run_times": ["r²SCAN relaxation in VASP, 3 runs (64 to 216 atoms): 486 to 1,693 s each on 32 vCPUs (AMD EPYC, Intel Xeon).", "r²SCAN relaxation in VASP (64 atoms): 84 s on 16 vCPUs (AMD EPYC).", "r²SCAN force constants in VASP (64 atoms): 1,694 s on 16 vCPUs (AMD EPYC).", "the change in the force constants, and the supercell's stability, 4 runs: 1 to 2 s each on 4 vCPUs (AMD EPYC, Intel Xeon).", "r²SCAN force constants in VASP, 6 runs (216 atoms): 1,556 to 2,550 s each on 32 vCPUs (AMD EPYC, Intel Xeon).", "the T-matrix, and the Boltzmann equation in phono3py, 3 runs: 329 to 640 s each on 16 vCPUs (AMD EPYC, Intel Xeon).", "the scattering's phase shifts, for any resonances, 3 runs: 63 to 83 s each on 16 vCPUs (AMD EPYC).", "HSE06 relaxation in VASP (64 atoms): 462 s on 16 vCPUs (AMD EPYC).", "HSE06 single point, with the orbitals' phases, in VASP (64 atoms): 228 s on 16 vCPUs (AMD EPYC).", "HSE06 force constants in VASP, 2 runs (64 atoms): 1,796 to 2,115 s each on 16 vCPUs (AMD EPYC).", "PBEsol relaxation in VASP (64 atoms): 95 s on 16 vCPUs (AMD EPYC).", "PBEsol force constants in VASP (64 atoms): 727 s on 16 vCPUs (Intel Xeon)."]}